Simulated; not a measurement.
{"formula": "CsAlP2TeS6", "space_group": "C2", "property": "spin–orbit splittings at the band edges", "method": {"name": "r²SCAN with spin–orbit coupling", "program": "dft", "known_error": "In our tests on 11 semiconductors with no atom heavier than tellurium, r²SCAN's split-off energies were typically 5% under the measured ones (in Carrier and Wei, arXiv:cond-mat/0403409), while its gaps are usually too narrow, and its spin splittings have had only one test against measurement (Sakano et al., arXiv:1205.3005)."}, "notes": ["The bands, and so the gap, were made self-consistent with spin–orbit coupling, with no atom moved.", "Coordinates of k are in the reciprocal axes of the conventional cell.", "The remaining notes are on the crystal's structure and ground state.", "The gap in r²SCAN+rVV10 is typically 20 to 30% too narrow, by our tests."], "structure": {"cell": {"a": 8.977, "b": 9.474, "c": 7.196, "beta": 96.81}, "sites": [["Cs", "2a", 0, 0, 0], ["Al", "2b", 0, 0.6297, 0.5], ["P", "4c", 0.2101, 0.2783, 0.5756], ["Te", "2b", 0, 0.1072, 0.5], ["S", "4c", 0.1445, 0.4559, 0.7008], ["S", "4c", 0.1483, 0.6606, 0.2421], ["S", "4c", 0.1769, 0.8026, 0.6512]], "relaxed_in": "r²SCAN+rVV10", "starting_structure": "a calculated one from the Open Quantum Materials Database"}, "values": {"r²SCAN_gap_without_the_coupling_eV": 2.32, "r²SCAN_gap_with_the_coupling_eV": 2.24, "valence_top_at": "near k = (0.22, 0, −0.03)", "conduction_bottom_at": "near k = (0.19, 0.48, −0.29)", "valence_spin_splitting_meV": 89, "valence_spin_splitting_coefficient_α_eV_Å": 0.35, "conduction_spin_splitting_meV": 18}, "ground_state": {"method": "r²SCAN+rVV10", "program": "dft", "energy_above_hull_meV_per_atom": 53, "magnetic_order": "none"}, "notes_on_the_results": {"notes": ["Without the coupling, neither edge is a threefold level that lies clear of the other bands, so no split-off energy is given.", "Spins at the valence edge: the band's two branches lie 89 meV apart. The edge lies 0.156 Å⁻¹ from Γ, where time reversal makes them meet, and 42 meV higher than the band there. Near Γ they part by 2αk, with a linear coefficient α of 0.35 eV Å roughly along [1 0 0] and next to nothing across it. The spins keep mostly to one axis, along [2 0 −1]. Their component along it makes up 99% of their squared length, with each direction of k weighted by its splitting squared. Rashba's pattern makes up 10% of the spins' squared length, with the same weights.", "Spins at the conduction edge: the band's two branches lie 18 meV apart. The edge is a valley away from the k-points at which time reversal makes them meet, so it has no linear coefficient. Of such points the band comes nearest to the edge at the zone-boundary point k = (0.5, 0.5, −0.5), 86 meV higher, near which its branches part by 2αk, with α of 0.20 eV Å roughly along [0 1 0], 0.09 roughly along [3 0 1], and next to nothing at right angles to both."]}, "run_times": {"this_property": ["r²SCAN single point, 2 runs (11 atoms): 20 s (32 k-points) and 36 s (147 k-points) on 4 vCPUs (Intel Xeon).", "r²SCAN single point with band energies, 3 runs (11 atoms, 32 k-points): from 5 s (bands at 61 k-points) to 15 s (bands at 85 k-points) on 16 vCPUs, summing to 30 s.", "r²SCAN+SOC single point with band energies (11 atoms, 32 k-points, with a search for the band edges over many further k-points): 21 s on 16 vCPUs (AMD EPYC).", "Together these used 17 vCPU-minutes."]}}